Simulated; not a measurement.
{"formula": "WB2", "space_group": "P6_3/mmc", "property": "phonon spectrum", "method": {"name": "harmonic phonons by finite displacements in r²SCAN", "program": "The DFT code for the forces and phonopy 4.13 for the interpolation, with our own scripts for the force constants and sums", "known_error": "In our tests on crystals that r²SCAN makes metals without moments, the entropy at 298 K was typically 2% from the measured one and at worst 13% too low (13 crystals), the highest optical frequency at Γ, without any longitudinal shift, typically 4% and at worst 14% (14), and the zone's boundary wasn't tested."}, "notes": ["The force constants are from frozen waves at 8 distinct wavevectors, on a superlattice that is at least 12 Å across.", "The electrons are smeared by 0.15 eV, which weakens any anomaly that comes from the Fermi surface.", "The sums over the modes are given whether or not the crystal survives to each temperature, and leave out anharmonicity, thermal expansion and the electrons' part.", "The k-points can move a metal's low modes far: in our tests a denser mesh raised one by half in one metal, and made a large imaginary one real in another.", "An instability that the Fermi surface causes between the calculated wavevectors could be missed, as could a weak one to a uniform strain.", "The Debye temperature is that of a Debye spectrum with the same mean frequency, and can lie far from the usual one, which rests on the sound waves.", "The dispersion's lines are in the reciprocal axes of the conventional cell, and run from Γ up to the wave that doubles the primitive cell. A point with * is interpolated, which is least sure for the lowest branches, and can make a real mode imaginary.", "The values leave out spin–orbit coupling.", "The remaining notes are on the crystal's structure and ground state.", "A real form can lie above another if it is made at high pressure or temperature. DFT can also misrank two forms, as r²SCAN puts rutile above anatase, and hcp Co above bcc."], "values": {"has_imaginary_modes": false, "highest_frequency_cm-1": 935, "optical_frequencies_at_gamma_cm-1": [94, 94, 95, 95, 137, 137, 138, 173, 206, 390, 390, 392, 392, 447, 447, 452, 452, 498, 526, 543, 555, 619, 619, 632, 632, 640, 680, 716, 719, 905, 905, 914, 914], "frequencies_at_zone_boundary_cm-1": {"A": [51, 51, 51, 51, 86, 86, 124, 124, 124, 124, 196, 196, 391, 391, 391, 391, 449, 449, 449, 449, 515, 515, 549, 549, 625, 625, 625, 625, 662, 662, 719, 719, 910, 910, 910, 910], "M": [140, 141, 144, 147, 153, 153, 153, 160, 164, 183, 193, 201, 460, 462, 482, 514, 523, 525, 538, 541, 605, 611, 627, 630, 661, 664, 696, 697, 697, 716, 766, 768, 855, 858, 898, 899], "L": [145, 145, 145, 145, 154, 154, 159, 159, 175, 175, 197, 197, 462, 462, 507, 507, 523, 523, 541, 541, 608, 608, 629, 629, 663, 663, 699, 699, 710, 710, 768, 768, 856, 856, 899, 899]}, "dispersion_cm-1": {"(ζ, 0, 0)": {"ζ = 0": [0, 0, 0, 94, 94, 95, 95, 137, 137, 138, 173, 206, 390, 390, 392, 392, 447, 447, 452, 452, 498, 526, 543, 555, 619, 619, 632, 632, 640, 680, 716, 719, 905, 905, 914, 914], "ζ = 1/4": [117, 118, 133, 139, 140, 149, 156, 162, 164, 185, 190, 203, 426, 430, 473, 490, 494, 498, 500, 518, 536, 547, 574, 600, 635, 637, 646, 650, 672, 687, 703, 710, 897, 899, 901, 906], "ζ = 1/2": [140, 141, 144, 147, 153, 153, 153, 160, 164, 183, 193, 201, 460, 462, 482, 514, 523, 525, 538, 541, 605, 611, 627, 630, 661, 664, 696, 697, 697, 716, 766, 768, 855, 858, 898, 899]}, "(ζ, ζ, 0)": {"ζ = 0": [0, 0, 0, 94, 94, 95, 95, 137, 137, 138, 173, 206, 390, 390, 392, 392, 447, 447, 452, 452, 498, 526, 543, 555, 619, 619, 632, 632, 640, 680, 716, 719, 905, 905, 914, 914], "ζ = 1/3*": [151, 151, 168, 171, 177, 178, 178, 179, 183, 183, 199, 199, 501, 514, 541, 541, 548, 555, 584, 584, 588, 588, 598, 598, 684, 684, 689, 689, 691, 693, 780, 780, 782, 784, 935, 935], "ζ = 1/2": [140, 141, 144, 147, 153, 153, 153, 160, 164, 183, 193, 201, 460, 462, 482, 514, 523, 525, 538, 541, 605, 611, 627, 630, 661, 664, 696, 697, 697, 716, 766, 768, 855, 858, 898, 899]}, "(0, 0, ζ)": {"ζ = 0": [0, 0, 0, 94, 94, 95, 95, 137, 137, 138, 173, 206, 390, 390, 392, 392, 447, 447, 452, 452, 498, 526, 543, 555, 619, 619, 632, 632, 640, 680, 716, 719, 905, 905, 914, 914], "ζ = 1/4*": [26, 26, 44, 74, 74, 111, 111, 120, 133, 133, 183, 203, 390, 390, 392, 392, 448, 448, 451, 451, 503, 525, 543, 554, 621, 621, 630, 630, 647, 675, 717, 719, 907, 907, 913, 913], "ζ = 1/2": [51, 51, 51, 51, 86, 86, 124, 124, 124, 124, 196, 196, 391, 391, 391, 391, 449, 449, 449, 449, 515, 515, 549, 549, 625, 625, 625, 625, 662, 662, 719, 719, 910, 910, 910, 910]}}, "density_of_states": {"bin_width_cm-1": 50, "percent_of_modes": [0, 1, 10, 20, 2, 0, 0, 0, 2, 7, 14, 5, 8, 12, 5, 1, 1, 4, 6]}, "mean_frequency_cm-1": 480, "mean_frequency_by_element_cm-1": {"W": 167, "B": 637}, "debye_temperature_of_the_mean_frequency_K": 921, "widest_gap_cm-1": 184, "branch_groups": [{"branches": 12, "range_cm-1": [0, 206], "kinetic_energy_percent": {"W": 98}}, {"branches": 24, "range_cm-1": [390, 935], "kinetic_energy_percent": {"B": 99}}], "zero_point_energy_meV_per_atom": 89.3, "vibrational_free_energy_meV_per_atom": {"50 K": 89, "100 K": 88, "200 K": 82, "298 K": 70, "600 K": 2, "1000 K": -140}, "vibrational_entropy_J_per_K_mol_atoms": {"50 K": 0.6, "100 K": 3.2, "200 K": 9.0, "298 K": 14.5, "600 K": 28.0, "1000 K": 39.7}, "isochoric_heat_capacity_J_per_K_mol_atoms": {"50 K": 2.0, "100 K": 5.8, "200 K": 11.5, "298 K": 16.0, "600 K": 21.9, "1000 K": 23.7}, "isochoric_specific_heat_at_298_K_J_per_g_K": 0.234, "mean_on_site_force_constant_N_per_m": {"W": 336, "B": 272}, "rms_displacement_along_one_axis_at_298_K_Å": {"W": 0.043, "B": 0.058}, "rms_displacement_along_one_axis_at_0_K_Å": {"W": 0.024, "B": 0.051}, "rms_displacement_by_axis_at_298_K_Å": {"W": {"c": 0.041, "perpendicular to c": 0.044}, "B": {"c": 0.06, "perpendicular to c": 0.057}}}, "structure": {"cell": {"a": 3.01, "c": 13.971}, "sites": [["W", "4f", "1/3", "2/3", 0.6354], ["B", "2b", 0, 0, 0.25], ["B", "2c", "1/3", "2/3", 0.25], ["B", "4f", "1/3", "2/3", 0.0232]], "relaxed_in": "r²SCAN", "starting_structure": "a measured one from the Crystallography Open Database"}, "ground_state": {"method": "r²SCAN", "program": "dft", "energy_above_hull_meV_per_atom": 34, "magnetic_order": "none"}, "notes_on_the_results": {"notes": ["The zone's boundary is listed only where a wave doubles the cell. The softest mode there has 91% of its kinetic energy on W, and moves the atoms mostly perpendicular to c.", "The remaining notes are on the crystal's structure and ground state.", "The crystal lies 34 meV per atom above another structure of this formula, one from our own calculations in space group P6_3/mmc too but with its atoms arranged differently."]}, "run_times": {"this_property": ["r²SCAN single point (12 atoms, 1,024 k-points): 14 s on 4 vCPUs (AMD EPYC).", "r²SCAN single point, 45 runs: from 18 s (12 atoms, 1,024 k-points) to 4.1 min (48 atoms, 256 k-points) on 16 vCPUs, summing to 61 min.", "phonopy, phonon spectrum and thermal properties from given force constants (12 atoms): 2 s on 4 vCPUs (AMD EPYC).", "phonopy, phonon density of states from given force constants (12 atoms): 2 s on 4 vCPUs (Intel Xeon).", "phonopy, phonon dispersion from given force constants (12 atoms): 2 s on 4 vCPUs (Intel Xeon).", "Together these used 16 vCPU-hours."]}}